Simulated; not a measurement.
{"formula": "ZrTiSbP", "space_group": "P-3m1", "property": "electric field gradients and quadrupole couplings", "method": {"name": "r²SCAN", "program": "dft", "known_error": "In our tests on 74 crystals, 83 quadrupole couplings of various elements lay typically 10% from the measured ones, and within 25% four times in five, though small ones can be far off."}, "notes": ["The gradients are for atoms at rest. Vzz is the tensor's principal value of largest size. A coupling is the size of eQVzz/h, for the isotope's tabulated quadrupole moment Q (Stone, IAEA, INDC(NDS)-0833, 2021). A site's number counts its element's sites in the structure's order.", "Spin–orbit coupling is left out, which can move the gradients at and beside Sb. In our tests it moved some heavy elements' by next to nothing, and Bi's in Bi₂Se₃ by over half."], "caution": "Some of these results are doubtful; see the notes after them.", "values": {"sites": {"Zr": {"Vzz_1e21_V_per_m2": -1.29, "asymmetry": 0.0, "isotope": "91Zr", "quadrupole_coupling_size_MHz": 5.48, "highest_NQR_line_MHz": 1.64}, "Ti": {"Vzz_1e21_V_per_m2": -1.01, "asymmetry": 0.0, "isotope": "49Ti", "quadrupole_coupling_size_MHz": 6.0, "highest_NQR_line_MHz": 1.29}, "Sb": {"Vzz_1e21_V_per_m2": -6.58, "asymmetry": 0.0, "Vzz_axis": "along c", "isotope": "121Sb", "quadrupole_coupling_size_MHz": 86.4, "highest_NQR_line_MHz": 25.9}, "P1": {"Vzz_1e21_V_per_m2": 0.59, "asymmetry": 0.0}, "P2": {"Vzz_1e21_V_per_m2": 0.8, "asymmetry": 0.0}}}, "structure": {"cell": {"a": 3.745, "c": 12.949}, "sites": [["Zr", "2d", "1/3", "2/3", 0.109], ["Ti", "2d", "1/3", "2/3", 0.4051], ["Sb", "2d", "1/3", "2/3", 0.7352], ["P", "1a", 0, 0, 0], ["P", "1b", 0, 0, 0.5]], "relaxed_in": "r²SCAN", "starting_structure": "a calculated one from the Open Quantum Materials Database"}, "ground_state": {"method": "r²SCAN", "program": "dft", "energy_above_hull_meV_per_atom": 14, "magnetic_order": "none"}, "notes_on_the_results": {"notes": ["By Löwdin's projections, Sb's p orbital along the axis of Vzz holds 1.30 electrons, and the two across it 1.22 each on average. These counts move charge from anions to cations, so they compare only between sites with like neighbours, and to about 0.03 electron. In our tests an imbalance of under 0.2 electron followed the gradient poorly.", "At Zr, Ti, P1 and P2, a coarser mesh of k-points may change the gradient by up to a quarter, or by 0.04 × 10²¹ V/m² where it is small."]}, "run_times": {"this_property": ["r²SCAN single point with electric field gradients, 2 runs (8 atoms): 10 s (1,445 k-points) and 22 s (3,388 k-points) on 16 vCPUs (Intel Xeon).", "r²SCAN single point (8 atoms, 676 k-points): 35 s on 4 vCPUs (Intel Xeon).", "Together these used 11 vCPU-minutes."]}}